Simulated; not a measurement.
{"formula": "Ba2SrWO6", "space_group": "C2/m", "property": "point defect", "of": {"defect": "Mn on W's site"}, "method": {"name": "DD-RSH-CAM supercell at one k-point, with the atoms held where r²SCAN left them after a search in PBEsol, and corrected for its size", "program": "VASP 6.6.1, with our DFT code for the band gap and the permittivities, and pydefect 0.10.1 for the correction", "known_error": "Only four levels of V to Ni in semiconductors were checked, which were 0.5 eV from measured ones on average and up to 1.2."}, "notes": ["Charges from +1 to −3 were calculated, in a supercell of 60 atoms whose images lie 10.4 Å apart. There, at one mean-value k-point, away from Γ, VASP relaxed 28 defect structures with PBEsol, and then, with r²SCAN, the best at each charge that the defect held. A relaxation stops, often at its first step in the second functional, once it is predicted to gain under 4 meV more in the first or 8 meV in the second, and that gain is counted. One that runs out of steps may have up to 50 meV left. The size correction (after Kumagai and Oba) uses a static permittivity of 19 to 31 by axis.", "VASP then ran DD-RSH-CAM on five of the defect's structures and on the perfect cell, with the atoms held. Those are the states that were stable in r²SCAN or might become so, with any other spin that lay lowest in PBEsol but that neither of the two could hold, and the hybrid hasn't tested any other charge. The valence-band top is the perfect cell's highest level, moved by r²SCAN's step from its k-point to the true top, and the gap of 5.6 eV is DD-RSH-CAM's by our DFT code. These values leave out spin–orbit coupling, which narrows the ground state's gap by 0.02 eV. DD-RSH-CAM's share of exact exchange falls from 100% at short range to 24% at long range, which is the inverse of the crystal's electronic permittivity, and is half way between at 0.3 Å. Where a band edge is made of d levels whose shell isn't full, DD-RSH-CAM's gap can be far too wide: by 1 to 3 eV in the monoxides from MnO to NiO (Liu et al., 2020, J. Phys.: Condens. Matter 32, 015502). In our tests it is 0.7 eV too wide in TiO₂, whose shell is empty, and in LiCoO₂, whose cobalt has no moment, it is 6.5 eV where HSE06 gives 4.2.", "Only the nearest neighbours are listed, so longer bonds may be left out.", "The remaining notes are on the crystal's structure and ground state.", "In a wide-gap oxide of Ti, V, Nb, Ta, Mo or W, the gap in r²SCAN is typically 0 to 15% below the measured edge of absorption, by our tests."], "caution": "Some of these results are doubtful; see the notes after them.", "values": {"host_band_gap_eV": 5.61, "stable_charges": null, "transition_levels": [{"charges": "+1/0", "above_valence_band_eV": null, "below_conduction_band_eV": null}, {"charges": "0/-2", "above_valence_band_eV": null, "below_conduction_band_eV": null}, {"charges": "-2/-3", "above_valence_band_eV": null, "below_conduction_band_eV": null}]}, "structure": {"cell": {"a": 10.444, "b": 6.036, "c": 6.138, "beta": 125.03}, "sites": [["Ba", "4i", 0.2477, 0, 0.7409], ["Sr", "2a", 0, 0, 0], ["W", "2d", 0, 0.5, 0.5], ["O", "4i", 0.2815, 0, 0.2089], ["O", "8j", 0.0404, 0.2749, 0.3233]], "relaxed_in": "r²SCAN", "starting_structure": "a calculated one from the Materials Project"}, "ground_state": {"method": "r²SCAN", "program": "our DFT code", "energy_above_hull_meV_per_atom": 0, "magnetic_order": "none"}, "notes_on_the_results": {"notes": ["As the Fermi level rises through the gap, the defect's charge seems to go from +1 to 0, then −2, then −3. (+1/0) isn't settled, and came out 1.85 eV above the valence-band top and 3.76 eV below the conduction-band bottom. (0/−2) isn't settled, and came out 2.01 eV above the valence-band top and 3.60 eV below the conduction-band bottom. It takes more than one electron at once, but there the charge −1 lies 0.00 eV higher, so near that a negative U isn't shown. (−2/−3) isn't settled, and came out 4.69 eV above the valence-band top and 0.92 eV below the conduction-band bottom.", "Counting from the valence-band top, the study from r²SCAN's energies, in HSE06's gap of 4.3 eV, has (+1/0) at 1.06 eV; (0/−1) at 1.25 eV; (−1/−2) at 1.55 eV. That puts (+1/0) 3.24 eV, (0/−1) 3.05 eV and (−1/−2) 2.75 eV below HSE06's conduction-band bottom.", "At a charge of +1, with four unpaired electrons and 53% of the atoms' spin on one Mn, it has 6 O at 1.76 to 1.97 Å, where W had 6 O at 1.93 Å. At a charge of 0, with one unpaired electron and 61% of the atoms' spin on one Mn, it has 6 O at 1.76 to 2.10 Å, where W had 6 O at 1.93 Å. At a charge of −2, with three unpaired electrons and 88% of the atoms' spin on one Mn, it has 6 O at 1.94 Å, where W had 6 O at 1.93 Å. At a charge of −3, with four unpaired electrons and 70% of the atoms' spin on one Mn, it has 6 O at 1.94 Å, where W had 6 O at 1.93 Å.", "At a charge of +1, DD-RSH-CAM leaves a force of 4.3 eV/Å, net of any in the perfect cell, on an atom, so that state might gain up to some tenths of an eV by relaxing.", "Where Mn has a partly filled d or f shell, its levels are less sure, since its structures and spins come from semilocal functionals, and a hybrid too can misplace such a shell. At a charge of 0 the host's own atoms have taken moments in the hybrid, which the runs without spin lack. That can make it far too stable, so these levels and energies can't be trusted.", "In r²SCAN another spin lay about as low at a charge of 0 and −1. The hybrid may not have been run with that spin, so such a charge may be more stable than it seems here."]}, "run_times": {"this_property": ["Our DFT code, r²SCAN DFPT permittivity and Born charges with their ground state (10 atoms, 4×4×4 k-mesh, further k-points of its own for the field's response): 11 s on 16 vCPUs (AMD EPYC).", "Our DFT code, RPA@r²SCAN dielectric matrix at one q-point with its ground state (10 atoms, 4 k-points, 661 empty bands, 150 eV screening cutoff): 12 s on 16 vCPUs (AMD EPYC).", "Our DFT code, DD-RSH-CAM single point (10 atoms, 3×3×3 k-mesh): 19 s on 16 vCPUs (Intel Xeon 6975P-C).", "Our DFT code, DD-RSH-CAM's screened stand-in single point with band energies (10 atoms, 3×3×3 k-mesh, bands at 5 k-points): 45 s on 16 vCPUs (AMD EPYC).", "Our DFT code, r²SCAN single point (10 atoms, 4×4×4 k-mesh): 9 s on 4 vCPUs (AMD EPYC).", "Our DFT code, HSE06 single point with band energies (10 atoms, 3×3×3 k-mesh, bands at 5 k-points): 32 s on 16 vCPUs (AMD EPYC).", "Our DFT code, r²SCAN single point with band energies (10 atoms, 5×5×5 k-mesh, bands at 4 k-points): 13 s on 4 vCPUs (AMD EPYC).", "Our DFT code, r²SCAN DFPT Γ-point phonons, permittivity and Born charges with their ground state (10 atoms, 4×4×4 k-mesh, further k-points of its own for the field's response): 24 s on 16 vCPUs (AMD EPYC).", "pydefect, finite-size charge corrections, 35 runs: 2 to 3 s each on 4 vCPUs, summing to 76 s.", "Its runs, timed or not, include those on the perfect crystal, and the semilocal search for the defect's structures."]}}